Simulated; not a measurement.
{"formula": "Sc2O3", "space_group": "Ia-3", "property": "the gap in a hybrid that is tuned to an exact condition in this crystal", "method": {"name": "an optimally tuned hybrid, starting from the crystal as relaxed in r²SCAN", "program": "Our DFT code; Quantum ESPRESSO 7.5 and the patched development version 8.0dev_s227 for the tuning; Wannier90 4.0.3", "run_in": "an optimally tuned hybrid", "in_general": "It is a PBE-based variant of Wing et al.'s hybrid (arXiv:2012.03278). Exact exchange has a share 1/ε∞ at long range. At short range it is tuned until removing an electron from a valence Wannier function costs its level's depth. Elements beyond Ni bring spin–orbit coupling. On 16 simple solids' measured cells, ours missed measured gaps by 0.13 eV on average, 0.4 at worst, allowing for omitted zero-point motion. Quantum ESPRESSO gives the energies, Wannier90 the function, pydefect the images' term and our DFT code the bands. Our own scripts find the share and the function's level and spread, and take spin–orbit coupling and off-mesh edges from a simpler hybrid.", "caveats": ["With r²SCAN's permittivity in place of a hybrid's, this version's gaps lay 0.1 eV under the published method's on average in 16 solids, and 0.3 eV under at most."]}, "notes": ["The crystal as relaxed in r²SCAN was calculated, with no atom moved, in a hybrid based on PBE whose share of exact exchange changes smoothly with the distance between electrons, from one value to another, and is half-way at 1.3 Å. That distance, set by a range parameter of 0.2 per bohr, is held fixed. Quantum ESPRESSO and Wannier90 tuned the share, and our DFT code gave the bands.", "The share at short range was tuned on a Wannier function of the topmost isolated valence bands (9 per formula unit), the one whose mean level was highest in a first trial. Its centre is at O, and its spread is 1.09 Å².", "This is the gap of a rigid lattice. Zero-point motion narrows MgO's by 0.5 eV and LiF's by 1.2 (Miglio et al., arXiv:2011.12765; Engel et al., arXiv:2205.04265)."], "values": {"band_gap_by_the_optimally_tuned_hybrid_in_eV": 6.45, "excess_of_the_least_direct_gap_over_the_band_gap_by_the_optimally_tuned_hybrid_in_eV": 0, "tuned_share_of_exact_exchange_at_short_range_in_%": 26.3, "spread_of_the_Wannier_function_that_it's_tuned_on_in_Å²": 1.09}, "structure": {"cell": {"a": 9.836}, "sites": [["Sc", "8a", 0, 0, 0], ["Sc", "24d", 0.2859, 0, 0.25], ["O", "48e", 0.0955, 0.1415, 0.6311]], "relaxed_in": "r²SCAN", "starting_structure": "a measured one from the Crystallography Open Database"}, "notes_on_the_results": {"notes": ["At long range the share is 23.5%, the inverse of the electronic permittivity, which by perturbation theory in r²SCAN is 4.26.", "In exact theory, taking an electron out of the highest filled level costs just that level's depth. A solid's bands are too spread out to show whether a hybrid obeys this, so it is asked of the function. In a cell of 40 atoms, with 0.63 eV added for the hole's periodic images, taking the electron out cost 0.05 eV more than the depth at a share of 25%, and 0.11 eV less than the depth at a share of 29%. A straight line through those gives the tuned share, 26.3%. An error of a tenth in the images' term would move that by 1.5 points.", "Band gap in the tuned hybrid, without spin–orbit coupling: 6.45 eV, direct, at Γ."]}, "run_times": {"this_calculation": ["Our DFT code, r²SCAN DFPT permittivity and Born charges with their ground state (40 atoms, 3×3×3 k-mesh): 2.2 min on 16 vCPUs (Intel Xeon).", "pydefect, image-charge correction: 2 s on 4 vCPUs (AMD EPYC).", "Our DFT code, PBE0 single point with band energies (40 atoms, 3×3×3 k-mesh, bands at 3 k-points): 3.7 min on 16 vCPUs (Intel Xeon).", "Our DFT code, range-separated hybrid single point (40 atoms, 3×3×3 k-mesh): 78 s on 16 vCPUs (AMD EPYC)."]}}